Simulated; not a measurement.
{"step": "H in the O vacancy + H on a nearby anion → the vacancy + H₂, in a cell of charge +2", "site": "a vacancy of O", "place": "2.2 Å into the amorphous InGaZnO₄ from interface 2, amorphous InGaZnO₄ over amorphous SiO₂", "stack": "amorphous SiO₂ on amorphous InGaZnO₄", "series": ["the reactions of one O vacancy (at O134, a vacancy of O) in a stack of amorphous SiO₂ on amorphous InGaZnO₄, by the reagent", "the step H in the O vacancy + H on a nearby anion → the vacancy + H₂, in a cell of charge +2, at the O vacancy of amorphous InGaZnO₄ in a stack of amorphous SiO₂ on amorphous InGaZnO₄, by its depth at interface 2, amorphous InGaZnO₄ over amorphous SiO₂"], "model": "The clean cell has 245 atoms and is 11.0 × 11.0 Å in the plane. It repeats 14 Å of amorphous InGaZnO₄ and 12 Å of amorphous SiO₂, with no vacuum. The periodic stack has 14 Å of amorphous InGaZnO₄ and 12 Å of amorphous SiO₂, with two abrupt interfaces and no hydrogen. Both glasses were melted and quenched together, with walls to keep their cations from mixing, on the learned potential NEP89, and then annealed on the learned potential PET-MAD, while a restraint kept the layers from polarising along the normal. This one was chosen from 8 that r²SCAN relaxed, by their energies, gaps, built-in fields and odd coordinations. r²SCAN aged it by keeping whichever of 644 local disturbances lowered it, and relaxed its atoms and its period at a fixed area. The disorder of so small a cell leaves a built-in field of about 0.6 V/nm in the amorphous SiO₂, in r²SCAN. It is one model of many possible local structures.", "method": "Plane-wave PAW DFT in our DFT code, with waves that fade out about a cutoff of 510 eV and end at 561, the one k-point (¼, ¼, ¼) and 0.01 eV of Gaussian smearing. A model of springs sketched routes for this step, with its possible partners and the sides from which they meet. A learned potential followed those, and proposed 4 routes. The meta-GGA r²SCAN took a single point at each one's top, and relaxed the ends of the lowest 3, with all atoms free in a fixed lattice. It ran a climbing-image nudged elastic band of five inner images on 1 of them. The screened hybrid HSE06 then relaxed that route's ends and band again. The values in the double range-separated hybrid HISS are single points on HSE06's structures. A charge's periodic images are removed by this study's own solution of Komsa and Pasquarello's model for layered dielectrics. A band edge is the bulk's in the same functional, lined up by the potential in its layer. Every functional's start, top and end were solved with a search for lower electronic states. This is one step at one site of one model, and another mechanism can be lower. The energies have no vibrations, tunnelling or temperature.", "known_errors": "Against 10 measured activation energies of H₂'s reaction with dangling bonds and of the H's loss, with zero-point terms, HSE06 was 0.35 eV off on average (16% of their size). That missed our marks, but beat predicting no change between like cases. The others' mean misses were: HISS 0.36 eV (17%), r²SCAN 0.39 eV (18%). At the Si and Ge of a channel, its barriers counted from H₂ in the gas were on average 0.33 eV too low (21%), and its energies to free an H atom 0.48 eV too high (18%). Some of the measured barriers count from H₂ dissolved in the oxide, which could move that first error by 0.1 eV (6%) either way. Those are all in Si, SiGe, SiC or SiO₂, and no other material's, passivant's or step's energy was checked. In 162 cases drawn at random, a wider search from another seed found a top over 0.1 eV lower in r²SCAN for 11, by up to 1.05 eV (65% of its barrier). In 124 cases, VASP's r²SCAN barrier on the same structures differed by 0.01 eV on average (0.9%).", "notes": ["In r²SCAN another route's start, with the reactants placed otherwise, lies 0.13 eV under this one's, so the barrier from there is that much higher."], "conventions": "The reaction energy is the end's less the start's. Each is this route's own local minimum, with the reactants or the products side by side, and their lowest form can lie well under it. Atoms keep their numbers in the clean stack, but for added ones and the site's own H, which follow those, and z runs across the layers. Each near atom is given in one periodic image, so a bond may cross the cell's edge. An IAO charge is an atom's charge in our DFT code's intrinsic atomic orbitals. This thin cell's gap is wider than the bulk's, so it can hold a carrier on atoms that it would leave in a thick layer.", "bonds_in_HSE06": {"broken": ["Zn43–H246", "Zn44–H246", "O218–H247"], "formed": ["H246–H247"]}, "barrier_eV": {"HSE06": 1.13, "HISS": 1.23, "r²SCAN": 1.11}, "reverse_barrier_eV": {"HSE06": 0.11, "HISS": 0.15, "r²SCAN": 0.09}, "reaction_energy_eV": {"HSE06": 1.03, "HISS": 1.08, "r²SCAN": 1.02}, "agreement_of_the_functionals": {"spread_of_the_barrier": "0.12 eV, or 11% of HSE06's barrier", "all_give_the_reaction_energy_one_sign": true}, "paths": {"HSE06": {"distance_along_it_angstrom": [0.0, 0.7, 1.54, 2.19, 2.87, 3.62, 3.98], "uncorrected_energy_eV": [0.0, 0.07, 0.28, 0.53, 1.13, 1.04, 1.03], "lengths_angstrom": {"Ga15–H246": [3.08, 3.15, 3.3, 3.2, 3.06, 3.18, 3.24], "Zn43–H246": [1.71, 1.74, 1.8, 2.36, 2.69, 2.93, 3.08], "Zn44–H246": [1.66, 1.66, 1.67, 1.62, 1.77, 2.0, 2.03], "O218–H247": [1.02, 0.99, 0.97, 0.99, 1.47, 2.05, 2.23], "H246–H247": [2.49, 2.27, 1.76, 1.51, 0.88, 0.78, 0.77]}}, "r²SCAN": {"distance_along_it_angstrom": [0.0, 0.69, 1.43, 2.18, 2.86, 3.4, 3.97], "uncorrected_energy_eV": [0.0, 0.07, 0.26, 0.56, 1.11, 1.04, 1.02], "lengths_angstrom": {"Ga15–H246": [3.08, 3.16, 3.3, 3.22, 3.08, 3.18, 3.26], "Zn43–H246": [1.69, 1.72, 1.75, 2.3, 2.63, 2.81, 3.05], "Zn44–H246": [1.65, 1.65, 1.66, 1.61, 1.77, 1.94, 2.03], "O218–H247": [1.04, 1.0, 0.97, 0.99, 1.5, 1.93, 2.23], "H246–H247": [2.51, 2.31, 1.83, 1.49, 0.87, 0.78, 0.77]}}}, "hydrogen's_vibrations_in_r²SCAN": {"moving_atoms_with_all_others_held": ["H246", "H247"], "harmonic_modes_per_cm": {"start": [635, 1046, 1081, 1166, 1526, 2306], "top": ["261i", 356, 836, 1099, 1321, 2540], "end": [218, 314, 498, 582, 862, 3968]}, "zero_point_energy_to_add_eV": {"barrier": {"H": -0.1, "D": -0.071}, "reverse_barrier": {"H": -0.018, "D": -0.013}, "reaction_energy": {"H": -0.082, "D": -0.058}}}, "rates": {"about": "Estimates as (kT/h) exp(−barrier/kT), with any zero-point term above, and with no entropy or tunnelling. They are for atoms that already lie as at that end, so the supply of a reactant isn't in them. A barrier under 0.15 eV has none, nor has a path with no top between its ends, or an end that is held or that lies over a dip. The isotope ratio is from the harmonic partition functions of the modes above. An error of 0.1 eV is a factor of 18 at 125 °C, and of 6 at 400 °C.", "forward at 125 °C": {"log10_per_second": {"HSE06": -0.1, "HISS": -1.4, "r²SCAN": 0.1}, "spread_in_decades": 1.5, "rate_over_that_with_D_for_every_moving_H": 2.2}, "forward at 400 °C": {"log10_per_second": {"HSE06": 5.4, "HISS": 4.7, "r²SCAN": 5.6}, "spread_in_decades": 0.9, "rate_over_that_with_D_for_every_moving_H": 1.7}}, "electrons_in_HSE06": {"gap of amorphous InGaZnO₄, eV": 2.62, "start": {"iao_charges": {"H246": -0.53, "H247": 0.38, "Ga15": 1.01, "Zn44": 1.44, "Zn43": 1.49, "O218": -0.73}}, "top": {"iao_charges": {"H246": -0.22, "H247": 0.16, "Ga15": 0.99, "Zn44": 1.5, "Zn43": 1.53, "O218": -0.79}}, "end": {"iao_charges": {"H246": 0.02, "H247": 0.01, "Ga15": 0.98, "Zn44": 1.52, "Zn43": 1.53, "O218": -0.82}}}, "ends_in_HSE06": {"start": [{"atom": "H246", "bonds_angstrom": {"Zn44": 1.66, "Zn43": 1.714}, "bond_angles_degrees": [117.5]}, {"atom": "H247", "bonds_angstrom": {"O218": 1.022}}, {"atom": "Ga15", "bonds_angstrom": {"O95": 1.834, "O227": 1.841, "O218": 1.871, "O119": 1.919}, "bond_angles_degrees": [86.7, 93.8, 105.0, 117.3, 118.8, 131.1]}, {"atom": "Zn44", "bonds_angstrom": {"H246": 1.66, "O232": 1.96, "O133": 1.99, "O89": 2.125}, "bond_angles_degrees": [84.7, 89.1, 108.4, 114.9, 124.6, 133.7]}, {"atom": "Zn43", "bonds_angstrom": {"H246": 1.714, "O138": 1.886, "O211": 1.908, "O87": 2.047}, "bond_angles_degrees": [104.5, 105.2, 105.9, 109.7, 112.1, 119.5]}, {"atom": "O218", "bonds_angstrom": {"H247": 1.022, "Ga15": 1.871, "In29": 2.224, "In33": 2.353}, "bond_angles_degrees": [97.9, 98.0, 101.9, 106.9, 109.0, 135.7]}], "end": [{"atom": "H246", "bonds_angstrom": {"H247": 0.771}}, {"atom": "H247", "bonds_angstrom": {"H246": 0.771}}, {"atom": "Ga15", "bonds_angstrom": {"O218": 1.809, "O95": 1.844, "O227": 1.867, "O119": 1.928}, "bond_angles_degrees": [91.1, 92.9, 104.4, 113.0, 122.6, 132.0]}, {"atom": "Zn44", "bonds_angstrom": {"O232": 1.882, "O133": 1.91, "O89": 2.025}, "bond_angles_degrees": [91.7, 95.8, 131.6]}, {"atom": "Zn43", "bonds_angstrom": {"O211": 1.807, "O138": 1.82, "O87": 1.991}, "bond_angles_degrees": [112.5, 119.9, 125.8]}, {"atom": "O218", "bonds_angstrom": {"Ga15": 1.809, "In29": 2.129, "In33": 2.165}, "bond_angles_degrees": [100.3, 101.0, 114.3]}]}, "near_atoms_in_HSE06_angstrom": {"start": {"H247": [0.83, -1.05, -0.52], "H246": [-0.91, 0.72, -0.29], "O218": [1.44, -0.64, 0.19], "Zn44": [-1.73, 0.05, 0.99], "Ga15": [2.01, 1.08, 0.64], "O232": [-0.94, -1.59, 1.71], "Zn43": [-0.97, -0.11, -1.79], "O211": [0.06, -1.72, -1.68], "In33": [1.11, -1.87, 2.17], "O227": [1.07, 1.96, 1.96], "In29": [3.42, -1.48, -0.36], "O87": [-2.96, -0.49, -2.08], "O138": [-0.37, 0.75, -3.35], "O133": [-3.68, 0.34, 0.7], "O95": [2.74, 2.41, -0.39], "O89": [-2.13, 0.69, 2.98], "O75": [0.01, 3.62, -1.5], "O115": [2.29, -3.14, 0.64], "In40": [-0.98, 2.44, 2.82], "O119": [3.7, 0.3, 1.07], "O228": [-2.59, 2.12, -2.43], "O222": [3.81, 0.02, -1.76], "O88": [-2.44, 3.1, 1.39], "Si156": [-0.24, -3.18, -2.28], "In27": [-1.52, -1.18, 3.9], "Si155": [-3.61, 0.87, -2.76], "O185": [-1.91, -3.36, -2.29], "Zn55": [2.33, 3.59, 1.48], "Ga3": [-3.93, 2.05, 1.33], "Zn59": [4.57, 1.59, -0.7], "In35": [-4.33, -1.36, 1.65]}, "top, those over 0.1 Å from the start": {"H247": [0.0, 0.0, 0.0], "H246": [-0.72, 0.44, -0.22], "O218": [1.34, -0.45, 0.38], "Zn44": [-1.78, 0.01, 1.13], "Ga15": [2.08, 1.18, 0.76], "O232": [-1.0, -1.61, 1.82], "Zn43": [-0.92, -0.65, -2.67], "O211": [0.26, -1.95, -2.21], "In33": [1.09, -1.76, 2.17], "O227": [1.1, 2.08, 2.05], "In29": [3.14, -1.44, -0.42], "O87": [-2.84, -0.58, -2.17], "O138": [-0.35, 0.85, -3.52], "O95": [2.79, 2.48, -0.33], "O75": [0.04, 3.52, -1.41], "O119": [3.8, 0.4, 1.08], "O222": [3.7, 0.07, -1.75], "Si156": [-0.23, -3.44, -2.43], "In27": [-1.49, -1.1, 3.96], "Zn55": [2.32, 3.68, 1.54], "Zn59": [4.58, 1.53, -0.62], "In35": [-4.42, -1.33, 1.6]}, "end, those over 0.1 Å from the start": {"H247": [-0.47, 0.55, -0.15], "H246": [-0.98, 1.11, -0.28], "O218": [1.42, -0.5, 0.4], "Zn44": [-1.84, 0.02, 1.21], "Ga15": [2.08, 1.14, 0.76], "Zn43": [-0.92, -0.7, -2.77], "O211": [0.27, -1.97, -2.28], "In33": [1.09, -1.74, 2.14], "O227": [1.1, 2.07, 2.05], "In29": [3.12, -1.46, -0.44], "O87": [-2.82, -0.59, -2.17], "O138": [-0.34, 0.85, -3.52], "O89": [-2.11, 0.78, 3.06], "O75": [0.02, 3.5, -1.41], "In40": [-0.95, 2.53, 2.88], "O119": [3.85, 0.46, 1.11], "Si156": [-0.23, -3.46, -2.45], "In27": [-1.48, -1.09, 3.98], "Zn59": [4.59, 1.52, -0.6], "In35": [-4.44, -1.34, 1.6]}}, "run_times": ["r²SCAN relaxation in our DFT code (245 atoms): 102 s on 16 vCPUs (AMD EPYC).", "r²SCAN single point with a search for lower states in our DFT code, 4 runs (245 to 246 atoms): 126 to 529 s each on 16 vCPUs (AMD EPYC, Intel Xeon).", "sketches of the reaction's routes from a model of springs: 6 s on 2 vCPUs (AMD EPYC).", "searches for saddles and their ends with a learned potential, and not DFT (246 atoms): 50 s on one shared H100.", "r²SCAN single point in our DFT code, 4 runs (246 atoms): 48 to 97 s each on 16 vCPUs (AMD EPYC, Intel Xeon).", "r²SCAN relaxation of a reaction's end in our DFT code, 6 runs (246 atoms): 114 to 502 s each on 16 vCPUs (AMD EPYC, Intel Xeon).", "r²SCAN elastic band in our DFT code (246 atoms): 725 s on 16 vCPUs (AMD EPYC).", "HSE06 relaxation in our DFT code (245 atoms): 22 s on one H200.", "HSE06 single point with a search for lower states in our DFT code, 4 runs (245 to 246 atoms): 35 to 41 s each on one H200.", "HSE06 relaxation of a reaction's end in our DFT code, 2 runs (246 atoms): 15 to 17 s each on one H200.", "HSE06 elastic band in our DFT code (246 atoms): 92 s on one H200.", "HISS single point with a search for lower states in our DFT code, 4 runs (245 to 246 atoms): 61 to 102 s each on one H200.", "r²SCAN displacements of hydrogen in our DFT code, 3 runs (246 atoms): 404 to 432 s each on 16 vCPUs (Intel Xeon)."]}